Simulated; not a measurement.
{"formula": "MnC6N2H4Br2", "space_group": "P2_1", "property": "a calculation that gave no result", "of": {"calculation": "magnetocrystalline anisotropy", "settings": {"functional": "r2SCAN", "self-consistent": false}}, "method": {"name": "magnetocrystalline anisotropy, for the crystal as relaxed in r²SCAN+rVV10", "program": "dft"}, "notes": ["The remaining notes are on the crystal's structure and ground state.", "Without a U, the gap in r²SCAN+rVV10 of a compound with moments on an open d shell can be several times too narrow.", "r²SCAN+rVV10 can choose the wrong magnetic order, or give one to a crystal that really has none."], "structure": {"cell": {"a": 3.795, "b": 16.433, "c": 7.052, "beta": 96.02}, "sites": [["Mn", "2a", 0.0302, 0, 0.117], ["C", "2a", 0.012, 0.2368, 0.7314], ["C", "2a", 0.0002, 0.6656, 0.1563], ["C", "2a", 0.0488, 0.812, 0.1858], ["C", "2a", 0.0345, 0.3788, 0.5361], ["C", "2a", 0.0908, 0.2337, 0.5418], ["C", "2a", 0.0995, 0.3064, 0.4441], ["N", "2a", -0.035, 0.3817, 0.7187], ["N", "2a", 0.0077, 0.6091, 0.0598], ["H", "2a", 0.1096, 0.8164, 0.0393], ["H", "2a", 0.0422, 0.4366, 0.4628], ["H", "2a", 0.1435, 0.176, 0.4759], ["H", "2a", 0.1607, 0.3084, 0.2978], ["Br", "2a", 0.4326, 0.563, 0.6608], ["Br", "2a", 0.4851, 0.9389, 0.8885]], "relaxed_in": "r²SCAN+rVV10", "starting_structure": "a measured one from the Crystallography Open Database"}, "ground_state": {"method": "r²SCAN+rVV10", "program": "dft", "energy_above_hull_meV_per_atom": 248, "magnetic_order": "antiferromagnetic"}, "notes_on_the_results": {"notes": ["The anisotropy is not settled, since the spins' response to spin–orbit coupling comes out unstable. An unstable response may be the method's fault, or the calculated collinear order may be no minimum."]}, "run_times": {"this_calculation": ["r²SCAN single point with force-theorem magnetic anisotropy, stopped by an error, 3 runs (60 atoms, 12 k-points, spin-polarised): 4.6 to 6.1 min each on 16 vCPUs (AMD EPYC), summing to 15 min."]}}